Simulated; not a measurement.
{"formula": "VAl14", "space_group": "P4_2/mnm", "property": "relaxed structure and formation energy", "method": {"name": "r²SCAN", "program": "dft", "known_error": "On alloys and other crystals with few anions or none in our tests, it missed measured formation enthalpies by 0.05 eV per atom and volumes by 1.5% on average. Its competing phases and elements may have used any of our builds. Put on one zero, their energies agreed within 0.13 meV per atom in nine of ten, but about one magnetic run in fifty ended in another state."}, "notes": ["A learned potential took the relaxation's first steps, and DFT finished it. No distortion of lower symmetry was looked for, except any that an order of spins or orbitals brings, so the crystal may be unstable against one.", "The hull is built from a list of measured and predicted phases of these elements, in the same method. Most of those were relaxed by a learned potential and then loosely by DFT, which in a few left the potential's cell as it was.", "In our tests the cohesive energies of 22 transition metals missed by 0.4 eV per atom on average, and a compound carries its elements' errors in proportion.", "The states at the Fermi level are averaged over about 0.1 eV.", "A label such as Al1 counts that element's sites, in the structure's order.", "The formation energy is relative to bcc V and fcc Al.", "Our list of phases has no other structure of this formula, so none was compared."], "values": {"formation_energy_eV_per_atom": 0.003, "energy_above_hull_meV_per_atom": 93, "cohesive_energy_eV_per_atom": 3.66, "band_gap_eV": 0.0, "states_at_fermi_level_per_eV_per_atom": 0.42, "unenhanced_sommerfeld_coefficient_mJ_per_K2_per_mol_of_atoms": 0.99, "density_g_per_cm3": 2.99, "volume_Å3_per_atom": 15.85, "magnetic_order": "none", "list_of_orders": [{"order": "spins opposed in all of the V–V pairs at 5.18 Å and half at 7.25 Å (0.6 μB on V)", "energy_meV_per_magnetic_atom": -2.5}, {"order": "spins opposed in none of the V–V pairs at 5.18 Å and half at 7.25 Å (0.3 μB on V)", "energy_meV_per_magnetic_atom": -1.4}, {"order": "no moments", "energy_meV_per_magnetic_atom": 0}], "dimensions_of_bonding": 3, "is_polar": false, "nearest_neighbours_Å": {"Al–Al": 2.58, "V–Al": 2.62}, "neighbours": {"V": "12 Al (4 at 2.62, 4 at 2.67 and 4 at 2.89 Å) [icosahedron]", "Al1": "11 Al at 2.61 to 3.05 Å and 2 V at 2.89 Å", "Al2": "11 Al at 2.60 to 3.05 Å and 1 V at 2.62 Å [icosahedron]", "Al3": "14 Al at 2.63 to 3.19 Å", "Al4": "12 Al at 2.58 to 3.08 Å and 1 V at 2.67 Å"}, "lowest_mixture_of_other_formulas": [{"formula": "Al", "share_of_atoms": 0.733}, {"formula": "VAl3", "space_group": "I4/mmm", "share_of_atoms": 0.267, "formation_energy_eV_per_atom": -0.336, "structure_is_from": "the Materials Project"}], "energy_above_that_mixture_meV_per_atom": 93}, "structure": {"cell": {"a": 9.592, "c": 5.17}, "sites": [["V", "2a", 0, 0, 0], ["Al", "4f", 0.404, 0.404, 0], ["Al", "8i", 0.0721, 0.7362, 0], ["Al", "8i", 0.1304, 0.457, 0], ["Al", "8j", 0.172, 0.172, 0.2504]], "relaxed_in": "r²SCAN", "before_relaxation": {"source": "a calculated one from the Open Quantum Materials Database", "space_group": "P4_2/mnm", "cell": {"a": 9.691, "c": 5.222}, "sites": [["V", "2a", 0, 0, 0], ["Al", "4f", 0.4045, 0.4045, 0], ["Al", "8i", 0.0729, 0.7355, 0], ["Al", "8i", 0.1307, 0.4556, 0], ["Al", "8j", 0.1712, 0.1712, 0.2506]]}}, "notes_on_the_results": {"notes": ["No state is clearly lower than this one, of those found from five collinear starts. The list's distances and energies, per V, are from rougher runs with fewer k-points, on the structure relaxed from parallel spins. With the two compared states relaxed and with the full k-points, the lowest of them lies 0.8 meV per V below this state, which is too little to count."]}, "run_times": {"relaxation_and_ground_state": ["The learned potential PET-OMat, first guess at the structure, which DFT may not use (30 atoms): 8 s on 4 vCPUs (AMD EPYC).", "r²SCAN single point, 12 runs: from 15 s (30 atoms, 72 k-points, light settings) to 4.4 min (60 atoms, 96 k-points, spin-polarised) on 4 vCPUs, summing to 13 min.", "r²SCAN single point, 2 runs (60 atoms, 96 k-points, spin-polarised): 42 s to 2.1 min each on 16 vCPUs (AMD EPYC).", "r²SCAN relaxation, 4 runs (30 atoms): from 45 s to 95 s (both of those: 80 k-points, spin-polarised, 5 steps) on 4 vCPUs, summing to 4.6 min.", "r²SCAN relaxation (60 atoms, 96 k-points, spin-polarised, 5 steps): 7 s on one H100 GPU.", "r²SCAN relaxation (60 atoms, 96 k-points, 5 steps): 27 s on 16 vCPUs (AMD EPYC).", "r²SCAN single point with band energies (30 atoms, 90 k-points, bands at 72 k-points): 52 s on 4 vCPUs (Intel Xeon 6975P-C).", "Together these used 2.1 vCPU-hours and 7 s of an H100."]}}